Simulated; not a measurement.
{"formula": "SrCa2InN", "space_group": "P4/mmm", "property": "electric field gradients and quadrupole couplings", "method": {"name": "r²SCAN+rVV10", "program": "dft", "known_error": "In our tests on 74 crystals, none a known magnet or with a U, 83 quadrupole couplings lay typically 10% from the measured ones, but small ones can be far off, and in four salts with nearly degenerate d orbitals Fe's Mössbauer splittings were mostly 1.6 to 3 times too large."}, "notes": ["The gradients are for atoms at rest. Vzz is the tensor's principal value of largest size. A coupling is the size of eQVzz/h, for the isotope's tabulated quadrupole moment Q (Stone, IAEA, INDC(NDS)-0833, 2021).", "Spin–orbit coupling is left out, which can move the gradients at and beside In. In our tests it moved some heavy elements' by next to nothing, and Bi's in Bi₂Se₃ by over half."], "caution": "Some of these results are doubtful; see the notes after them.", "values": {"sites": {"Sr": {"Vzz_1e21_V_per_m2": -14.5, "asymmetry": 0.24, "isotope": "87Sr", "quadrupole_coupling_size_MHz": 107, "highest_NQR_line_MHz": 17.8}, "Ca": {"Vzz_1e21_V_per_m2": -9.43, "asymmetry": 0.07, "isotope": "43Ca", "quadrupole_coupling_size_MHz": 9.3, "highest_NQR_line_MHz": 1.99}, "In": {"Vzz_1e21_V_per_m2": -12.0, "asymmetry": 0.84, "Vzz_axis": "along c", "isotope": "115In", "quadrupole_coupling_size_MHz": 224, "highest_NQR_line_MHz": 35.1}, "N": {"Vzz_1e21_V_per_m2": 0.5, "asymmetry": 0.66, "isotope": "14N", "quadrupole_coupling_size_MHz": 0.249, "highest_NQR_line_MHz": 0.228}}}, "structure": {"cell": {"a": 4.891, "c": 5.323}, "sites": [["Sr", "1a", 0, 0, 0], ["Ca", "2e", 0, 0.5, 0.5], ["In", "1c", 0.5, 0.5, 0], ["N", "1b", 0, 0, 0.5]], "relaxed_in": "r²SCAN+rVV10", "starting_structure": "a calculated one from the Alexandria database"}, "ground_state": {"method": "r²SCAN+rVV10", "program": "dft", "energy_above_hull_meV_per_atom": 64, "magnetic_order": "antiferromagnetic"}, "notes_on_the_results": {"notes": ["At In, a coarser mesh of k-points changes the gradient by 9%.", "At Sr, Ca and N, a coarser mesh of k-points may change the gradient by up to a quarter, or by 0.04 × 10²¹ V/m² where it is small.", "The gradients are those of the magnetic state, whose order, uneven filling of the orbitals or slight distortion can give a site a gradient or an asymmetry that the structure's symmetry forbids. Where it makes a site's atoms differ, the largest is given. Vzz runs from −9.43 to −9.13 at Ca. An NQR line leaves out the hyperfine field of that order, which would split it.", "Where the asymmetry is near 1, Vzz's sign and axis say little.", "The remaining notes are on the crystal's structure and ground state.", "Only some starts reach its moments, and DFT often gives such a metal moments that the real one lacks, so this one's may not be real."]}, "run_times": {"this_property": ["r²SCAN+rVV10 single point with electric field gradients, 2 runs (10 atoms, spin-polarised): 44 s (792 k-points) and 5.9 min (1,568 k-points) on 16 vCPUs (AMD EPYC).", "r²SCAN+rVV10 single point (10 atoms, 392 k-points, spin-polarised): 2.3 min on 16 vCPUs (AMD EPYC).", "Together these used 2.4 vCPU-hours."]}}